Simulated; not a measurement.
{"formula": "Ti4Au3Zn2", "space_group": "C2/m", "property": "relaxed structure and formation energy", "method": {"name": "r²SCAN", "program": "our DFT code", "known_error": "On alloys and other crystals with few anions or none in our tests, it missed measured formation enthalpies by 0.05 eV per atom and volumes by 1.5% on average. Its competing phases and elements may have used any of our builds. Put on one zero, their energies agreed within 0.13 meV per atom in nine of ten, but about one magnetic run in fifty ended in another state."}, "notes": ["A learned potential took the relaxation's first steps, and DFT finished it. No distortion of lower symmetry was looked for, except any that an order of spins or orbitals brings, so the crystal may be unstable against one.", "The values with spin–orbit coupling rest on a further run, with no atom moved and the spins started along c. All the others leave it out. In our tests on six compounds, our DFT code and VASP differed by 0.01 eV per atom on average in the coupling's effect on the formation energy.", "The hull is built from a list of measured and predicted phases of these elements, in the same method. Most of those were relaxed by a learned potential and then loosely by DFT, which in a few left the potential's cell as it was.", "In our tests the cohesive energies of 22 transition metals missed by 0.4 eV per atom on average, and a compound carries its elements' errors in proportion.", "The states at the Fermi level are averaged over about 0.1 eV.", "A label such as Ti1 counts that element's sites, in the structure's order.", "The formation energy is relative to ω-Ti (lower in r²SCAN than its usual form), fcc Au and hcp Zn.", "Our list of phases has no other structure of this formula, so none was compared.", "r²SCAN can give a metal moments that are too large, or that the real one lacks, and can choose the wrong order."], "structure": {"cell": {"a": 11.676, "b": 4.06, "c": 6.464, "beta": 107.76}, "sites": [["Ti", "4i", 0.1131, 0, 0.6597], ["Ti", "4i", 0.3327, 0, 0.9983], ["Au", "2a", 0, 0, 0], ["Au", "4i", 0.4354, 0, 0.662], ["Zn", "4i", 0.2231, 0, 0.3183]], "relaxed_in": "r²SCAN", "before_relaxation": {"source": "a calculated one from the Alexandria database", "space_group": "C2/m", "cell": {"a": 11.737, "b": 4.086, "c": 6.513, "beta": 107.79}, "sites": [["Ti", "4i", 0.1124, 0, 0.6637], ["Ti", "4i", 0.3304, 0, 0.9957], ["Au", "2a", 0, 0, 0], ["Au", "4i", 0.4369, 0, 0.6616], ["Zn", "4i", 0.2236, 0, 0.3211]]}}, "values": {"formation_energy_eV_per_atom": -0.318, "energy_above_hull_meV_per_atom": 97, "cohesive_energy_eV_per_atom": 3.87, "band_gap_eV": 0.0, "states_at_fermi_level_per_eV_per_atom": 0.51, "unenhanced_sommerfeld_coefficient_mJ_per_K2_per_mol_of_atoms": 1.21, "density_g_per_cm3": 10.39, "volume_Å3_per_atom": 16.21, "magnetic_order": "antiferromagnetic", "kind_of_order_is_decided_in_this_method": true, "net_moment_μB_per_formula_unit": 0.0, "formation_energy_with_spin_orbit_eV_per_atom": -0.339, "band_gap_with_spin_orbit_eV": 0.0, "states_at_fermi_level_with_spin_orbit_per_eV_per_atom": 0.52, "dimensions_of_bonding": 3, "is_polar": false, "nearest_neighbours_Å": {"Ti–Zn": 2.74, "Au–Zn": 2.78}, "neighbours": {"Ti1": "3 Zn (2 at 2.76 and 1 at 2.87 Å), 4 Ti (1 at 2.81, 1 at 2.82 and 2 at 2.93 Å) and 5 Au (2 at 2.84, 1 at 2.89 and 2 at 2.91 Å) [cuboctahedron]", "Ti2": "3 Zn (1 at 2.74 and 2 at 2.81 Å), 4 Au (1 at 2.78, 2 at 2.81 and 1 at 2.92 Å) and 5 Ti (2 at 2.81, 1 at 2.82 and 2 at 2.93 Å) [cuboctahedron]", "Au1": "2 Zn at 2.78 Å, 6 Ti (4 at 2.81 and 2 at 2.89 Å) and 4 Au at 2.91 Å [cuboctahedron]", "Au2": "3 Zn at 2.78 Å, 6 Ti at 2.78 to 2.92 Å and 3 Au (2 at 2.91 and 1 at 2.93 Å) [cuboctahedron]", "Zn": "6 Ti at 2.74 to 2.87 Å, 4 Au at 2.78 Å and 2 Zn at 3.02 Å [cuboctahedron]"}, "lowest_mixture_of_other_formulas": [{"formula": "TiAu", "space_group": "Pmma", "share_of_atoms": 0.667, "formation_energy_eV_per_atom": -0.478, "structure_is_from": "the Materials Project"}, {"formula": "TiZn2", "space_group": "P6_3/mmc", "share_of_atoms": 0.333, "formation_energy_eV_per_atom": -0.29, "structure_is_from": "the Materials Project"}], "energy_above_that_mixture_meV_per_atom": 97}, "run_times": {"relaxation_and_ground_state": ["The learned potential PET-MAD, first guess at the structure, which DFT may not use (9 atoms): 12 s on 4 vCPUs (AMD EPYC).", "Our DFT code, r²SCAN single point, 2 runs (9 atoms): 33 s (300 k-points, light settings) and 45 s (72 k-points, spin-polarised) on 4 vCPUs (Intel Xeon).", "Our DFT code, r²SCAN single point, 16 runs (spin-polarised): from 15 s (9 atoms, 360 k-points, light settings) to 1.9 min (18 atoms, 360 k-points) on 16 vCPUs (Intel Xeon), summing to 14 min.", "Our DFT code, r²SCAN relaxation, 2 runs (spin-polarised, 7 steps): 61 s (9 atoms, 288 k-points) and 3.2 min (18 atoms, 150 k-points) on 16 vCPUs (Intel Xeon).", "Our DFT code, r²SCAN single point (9 atoms, 300 k-points, spin-polarised, light settings): 3.9 min on 16 vCPUs (Intel Xeon).", "Our DFT code, r²SCAN single point with band energies (18 atoms, 360 k-points, bands at 445 k-points, spin-polarised): 4.7 min on 16 vCPUs (Intel Xeon).", "Our DFT code, r²SCAN single point with density of states (18 atoms, 64 k-points, 512-point k-mesh for the density of states, spin-polarised): 71 s on 16 vCPUs (Intel Xeon).", "Our DFT code, r²SCAN+SOC single point with density of states (18 atoms, 64 k-points, 512-point k-mesh for the density of states): 6.3 min on 16 vCPUs (Intel Xeon).", "Together these used 9.3 vCPU-hours."]}}